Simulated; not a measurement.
{"formula": "CeMoO4Cl", "space_group": "Pc", "property": "a calculation that gave no result", "of": "relaxed structure and ground state", "method": {"name": "vdW-DF-cx", "program": "VASP 6.6.1", "in_general": "The crystal is relaxed with density functional theory in VASP, a plane-wave PAW code, using vdW-DF-cx, a nonlocal van der Waals functional, with spin. DFT starts from a learned potential's guess (PET-MAD or PET-OMat) where that lies near the starting structure, and from the starting structure too where the guess goes far. A few collinear magnetic orders are tried wherever a moment survives, and the relaxation keeps the starting symmetry unless such an order lowers it. All this is at 0 K, for perfectly ordered crystals, without zero-point energy, spin–orbit coupling or a Hubbard U. VASP gives the energies, forces and stresses, and our own optimiser moves the atoms and the cell, with the stress corrected for the finite cutoff."}, "notes": ["Its times may leave out other runs that it had begun."], "structure": {"relaxed_in": null, "starting_structure": "a measured one from the Crystallography Open Database", "before_relaxation": {"space_group": "Pc", "cell": {"a": 9.551, "b": 5.793, "c": 7.95, "beta": 90.01}, "sites": [["Ce", "2a", 0, 0.0497, 0], ["Ce", "2a", 0.414, 0.4504, 0.2494], ["Mo", "2a", 0.5642, 0.002, 0.0349], ["Mo", "2a", 0.8492, 0.4941, 0.7833], ["O", "2a", 0.4694, 0.2714, 0.5238], ["O", "2a", 0.4751, 0.2634, 0.9682], ["O", "2a", 0.5465, 0.0702, 0.2514], ["O", "2a", 0.6711, 0.4984, 0.2404], ["O", "2a", 0.7446, 0.0269, 0.5009], ["O", "2a", 0.8568, 0.4391, 0.0015], ["O", "2a", 0.9351, 0.2304, 0.2746], ["O", "2a", 0.9403, 0.239, 0.7199], ["Cl", "2a", 0.1822, 0.4896, 0.9986], ["Cl", "2a", 0.2301, 0.0092, 0.2474]]}}, "notes_on_the_results": {"notes": ["It was stopped before it finished."]}, "run_times": {"this_calculation": ["The learned potential PET-MAD, first guess at the structure, which DFT may not use (28 atoms): 16 s on 4 vCPUs (AMD EPYC).", "VASP, vdW-DF-cx single point, 10 runs: from 2.8 min (28 atoms, 36 k-points, light settings) to 2.8 h (56 atoms, 72 k-points, spin-polarised) on 32 vCPUs, summing to 5.4 h.", "The learned potential PET-OMat, finite-difference Hessian to precondition DFT's relaxation, 10 runs: from 11 s to 23 s (both of those: 28 atoms) on 4 vCPUs, summing to 2.5 min.", "VASP, vdW-DF-cx relaxation, 8 runs (28 atoms): from 33 min (120 k-points, 5 steps) to 9.9 h (48 k-points, spin-polarised, 12 steps) on 32 vCPUs, summing to 44 h.", "VASP, vdW-DF-cx relaxation, unfinished, 3 runs (spin-polarised): from 10 h (28 atoms, 120 k-points) to 10 h (28 atoms, 144 k-points) on 32 vCPUs, summing to 30 h.", "Together these used 2531 vCPU-hours."]}}